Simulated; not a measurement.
{"material": "amorphous Sb₁₉As₁₅Se₆₆", "family": "infrared chalcogenide glasses", "design": {"base": "Se", "second": "Sb", "second_percent": 19, "third": "As", "third_percent": 15, "fourth": null, "fourth_percent": 0}, "nominal_atomic_percent": {"As": 15.0, "Sb": 19.0, "Se": 66.0}, "method": "One cell of this glass. A learned potential (a NEP) made a melt of about 100 atoms at 1400 K. The DFT code then cooled it on r²SCAN+rVV10's own forces, from 1200 to 300 K at 14 K/ps under 0.3 GPa, at Γ, with large-core PAW datasets, a cutoff of 300 eV, a smearing of 0.15 eV, steps of 10 fs and a loose convergence of the electrons. It then relaxed the atoms and the volume at 0 K, with its usual datasets. One cell's values scatter about the glass's. The load was chosen to bring six trial glasses near their measured densities when a learned potential cooled them. So fast a quench leaves more disorder than a real glass has, and the composition may really crystallise or unmix. The DFT code calculated the cells in r²SCAN+rVV10 at Γ, without spin. A cell counts as relaxed if no force is over 0.15 eV/Å. A learned potential proposes how the ions follow a strain or a field, and directions in which it slides are pinned. That can leave one cell's modulus a fifth too high. The moduli are Voigt's averages, an upper bound. Neighbours are counted within 0.4 Å of the sum of their covalent radii but not across four-membered rings, and their means are over the atoms. The mean bond length averages each kind of bond's median. The formation energy is from the elements' crystals, in the same build and at the same cutoff but on their own k-meshes, with no correction. The electrons' responses are plain r²SCAN's. ε∞ and the Born charges are by perturbation theory, on a shifted 2×2×2 mesh. The spectrum is the DFT code's, of independent electrons on a 2×2×2 mesh, with the empty bands raised by HSE06's shift. Tauc's line is fitted where α is 100,000 to 400,000 per cm. The index is at 1550 nm, from that spectrum alone. The index leaves out the defects' absorption, below the Tauc gap or under 0.25 eV in r²SCAN. From that cut up to the foot of the range of Tauc's fit, or to 0.2 eV above the cut if that is higher, ε₂ is capped by a curve of Tauc's form, (1 − cut/E)², which is scaled to meet the spectrum there, so that ε₂ falls to zero with no step. That shape is a choice. The cut, and the share of ε₂ that the cap keeps, are the whole glass's. A nearly gapless cell's index can be a fifth from the others'. In plain r²SCAN this cell's gap is 1.31 eV at Γ, but 1.21 eV on the spectrum's mesh, so a gap at Γ overstates its band gap.", "check_against_measurements": "None of these values has been checked against measurements.", "atoms_in_the_cell": {"As": 15, "Sb": 19, "Se": 66}, "density_g_per_cm3": 4.768, "youngs_modulus_gpa": null, "mean_coordination": 2.4, "mean_bond_length_angstrom": 2.52, "formation_energy_ev_per_atom": -0.09, "static_dielectric_constant": 16.998, "refractive_index": 2.996, "tauc_gap_ev": 1.485, "bulk_modulus_gpa": null, "shear_modulus_gpa": null, "electronic_dielectric_constant": 9.115, "hse06_gap_between_levels_at_gamma_ev": 1.776, "failures": [], "structure_relaxed_by_dft": {"cubic_cell_side_angstrom": 14.442, "positions_angstrom": {"As": [[10.482, 8.852, 4.655], [12.694, 10.9, 11.388], [2.691, 5.055, 7.71], [4.496, 13.064, 8.671], [8.495, 3.068, 13.81], [9.722, 11.621, 9.58], [0.724, 0.812, 4.076], [5.837, 12.855, 14.112], [0.794, 8.694, 3.811], [8.769, 1.843, 5.883], [3.29, 9.465, 9.58], [0.481, 6.716, 9.296], [13.153, 10.378, 0.458], [0.445, 6.678, 1.419], [9.998, 2.466, 10.595]], "Sb": [[8.03, 7.24, 7.808], [7.809, 0.33, 2.902], [3.225, 1.728, 10.01], [0.56, 11.752, 5.929], [11.323, 6.63, 0.627], [2.464, 12.941, 12.924], [1.408, 3.166, 13.028], [4.998, 7.056, 12.15], [5.903, 5.939, 2.399], [7.301, 11.071, 6.627], [4.371, 9.063, 5.537], [7.731, 8.239, 14.401], [11.08, 14.343, 12.53], [3.655, 0.886, 1.762], [11.204, 6.059, 9.514], [3.8, 4.241, 5.425], [12.514, 3.371, 4.465], [2.103, 11.797, 2.274], [6.542, 3.931, 10.63]], "Se": [[6.547, 2.629, 2.496], [11.516, 3.648, 6.847], [6.674, 9.048, 12.188], [12.892, 8.028, 9.47], [6.348, 2.314, 0.158], [1.098, 1.117, 11.383], [3.221, 4.099, 11.487], [9.81, 2.017, 3.738], [12.318, 8.587, 1.959], [1.143, 10.23, 0.402], [11.464, 13.472, 9.242], [5.341, 13.346, 2.065], [12.216, 0.83, 5.079], [9.004, 11.999, 11.913], [10.141, 5.819, 2.842], [8.314, 10.621, 0.834], [2.306, 13.872, 8.53], [4.123, 11.182, 14.075], [9.983, 10.536, 13.62], [0.89, 6.267, 3.747], [2.283, 2.673, 7.748], [10.854, 12.223, 5.997], [7.417, 3.827, 5.539], [9.241, 7.691, 10.053], [6.461, 9.924, 4.298], [11.052, 5.996, 6.899], [5.648, 3.249, 7.012], [2.475, 5.869, 0.302], [7.128, 0.061, 5.352], [9.749, 9.078, 6.943], [3.709, 4.585, 1.8], [8.623, 3.706, 9.017], [5.366, 8.055, 1.08], [0.719, 3.195, 4.375], [5.63, 6.195, 9.708], [7.965, 5.064, 12.548], [0.533, 5.834, 7.002], [13.314, 4.914, 0.945], [3.093, 9.178, 3.172], [4.312, 11.422, 10.493], [4.554, 0.073, 12.891], [12.652, 10.874, 6.698], [8.242, 1.455, 12.018], [4.7, 11.923, 6.546], [14.281, 0.29, 6.254], [2.81, 8.398, 11.671], [9.765, 14.031, 0.361], [1.488, 14.085, 0.761], [3.139, 0.455, 4.289], [5.288, 6.453, 4.947], [6.304, 9.164, 8.123], [10.115, 0.857, 8.8], [11.614, 13.635, 1.718], [0.986, 9.058, 6.123], [1.058, 10.2, 8.941], [12.605, 1.323, 1.605], [13.863, 4.694, 12.166], [14.185, 4.502, 9.838], [13.15, 9.034, 12.896], [7.8, 12.784, 9.083], [14.195, 11.888, 3.451], [13.095, 12.731, 12.926], [12.57, 1.798, 13.718], [0.305, 11.784, 10.485], [8.725, 7.626, 3.444], [10.166, 11.2, 3.956]]}}, "notes_on_the_results": {"why_null": "Values of youngs_modulus_gpa, bulk_modulus_gpa and shear_modulus_gpa that aren't known to be sound are left out."}, "run_times": ["melt and quench on a learned NEP in LAMMPS, and an anneal on PET-MAD-S 1.6, of which only 4 hot melts are used here, 6 runs (100 atoms): 846 to 991 s each on 4 vCPUs (AMD EPYC).", "r²SCAN+rVV10 dynamics in the DFT code, for one of a quench's four stages, 16 runs (100 atoms): 177 to 339 s each on one H100.", "r²SCAN+rVV10 relaxation, 4 runs (100 atoms): 140 to 518 s each on 8 vCPUs (Intel Xeon).", "r²SCAN optical spectrum and HSE06 levels in the DFT code, 4 runs (100 atoms): 151 to 397 s each on 16 vCPUs (AMD EPYC, Intel Xeon).", "r²SCAN+rVV10 elastic constants in the DFT code, with the ions' moves proposed by the learned potential PET-MAD-S 1.6, 4 runs (100 atoms): 163 to 343 s each on 16 vCPUs (AMD EPYC, Intel Xeon).", "r²SCAN response to a field in the DFT code, 4 runs (100 atoms): 22 to 33 s each on one H100.", "r²SCAN+rVV10 force constants in the DFT code, along moves proposed by the learned potential PET-MAD-S 1.6, 4 runs (100 atoms): 126 to 381 s each on 16 vCPUs (AMD EPYC, Intel Xeon)."]}